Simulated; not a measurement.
{"material": "amorphous Hf₀.₈Mg₀.₂O₁.₈ on monolayer MoSe₂", "family": "amorphous insulators on monolayer channels", "design": {"channel": "MoSe2", "host": "Hf", "guest": "Mg", "share": 0.2, "nitrogen": 0}, "what": "one cell of amorphous Hf₀.₈Mg₀.₂O₁.₈", "formula": "Hf28Mg7O63", "method": "Quenched from the melt with the learned potential PET-MAD, which also gave the vibrations, and relaxed with its cell in r²SCAN (our DFT code). The gap with vibrations is from one snapshot, so its difference from the gap at rest is noisy. A gap is at Γ. It passes over one filled level for every 20 anions, and up to as many empty ones that are spread over fewer than ten atoms. The optical permittivity is from r²SCAN in VASP.", "check_against_measurements": {"summary": "This method failed its check, against 20 barriers for holes by photoemission on MoS₂ and WS₂ of one or more layers. A change of insulator was 1.31 eV off (root mean square), where 0.5 was allowed and predicting no change gives 1.28. The values were 1.0 eV off, and the worst, one each of TiO₂ and ZnO, 2.5 eV. Three changes of channel on silica were 0.95 eV off, against 0.57. Six conduction edges by internal photoemission were from 0.4 eV too low to 1.4 eV too high. These figures are from before hydrogen was tethered to the anions in the melt. The channel's gap, which the barrier for electrons subtracts, is unchecked, as are the density, the permittivity and the bonds.", "properties": {}}, "caveats": ["By our own rule, a cell is partly crystallised if its cations' strongest Bragg peak is over half a perfect crystal's. Glassy ones have 0.15 to 0.4 of it, and some lie between.", "The hybrid's gaps of these glasses can miss those of real films by about 2 eV either way. Silica's is 9.9 eV against a measured 8.9 (Afanas'ev and Stesmans, 2000)."], "quench_ps": 14.1, "partly_crystallised": false, "density_g_cm3": 8.581, "optical_permittivity_zz": 4.121, "gap_ev": {"r2scan": 4.622, "hse06": 5.659, "dielectric_dependent_pbe0": 6.338, "dielectric_dependent_pbe0_with_vibrations": 6.171}, "cations": {"Hf": {"anions_around": 6.607, "median_bond_angstrom": 2.103}, "Mg": {"anions_around": 5.0, "median_bond_angstrom": 2.071}}, "largest_force_left_ev_angstrom": 0.032, "structure_from_learned_potential": {"lattice_angstrom": [[10.679, 0.0, 0.0], [0.0, 10.679, 0.0], [0.0, 0.0, 10.679]], "sites_fractional": [["O", 0.5306, 0.3871, 0.7808], ["O", 0.9316, 0.5655, 0.662], ["O", 0.1151, 0.0603, 0.3288], ["O", 0.3532, 0.969, 0.0303], ["Hf", 0.9044, 0.4272, 0.0012], ["Mg", 0.176, 0.8836, 0.0797], ["O", 0.8839, 0.3564, 0.3711], ["Hf", 0.0608, 0.1525, 0.1766], ["Hf", 0.0335, 0.4125, 0.6895], ["O", 0.4381, 0.8853, 0.7497], ["O", 0.5442, 0.836, 0.9592], ["Hf", 0.8819, 0.914, 0.0262], ["O", 0.3147, 0.2104, 0.6018], ["O", 0.9862, 0.3186, 0.8485], ["O", 0.785, 0.6769, 0.2226], ["Hf", 0.3524, 0.3364, 0.7299], ["O", 0.0391, 0.8081, 0.3901], ["O", 0.4197, 0.1228, 0.8036], ["Hf", 0.4895, 0.4223, 0.4215], ["Mg", 0.1998, 0.1876, 0.4507], ["O", 0.2445, 0.2798, 0.8663], ["O", 0.4308, 0.2642, 0.3351], ["Hf", 0.589, 0.4194, 0.9582], ["O", 0.2602, 0.8311, 0.2306], ["Hf", 0.0605, 0.9224, 0.712], ["Hf", 0.7745, 0.4835, 0.2743], ["Mg", 0.2058, 0.5735, 0.9067], ["O", 0.5138, 0.6723, 0.592], ["Hf", 0.744, 0.1769, 0.1049], ["O", 0.9318, 0.2681, 0.0996], ["O", 0.6964, 0.3327, 0.1991], ["O", 0.2077, 0.4782, 0.7401], ["O", 0.2411, 0.7266, 0.0086], ["Hf", 0.5282, 0.104, 0.4038], ["Hf", 0.5219, 0.949, 0.1294], ["Hf", 0.5426, 0.7478, 0.411], ["Mg", 0.7528, 0.9617, 0.3056], ["O", 0.14, 0.5557, 0.5131], ["Hf", 0.353, 0.0248, 0.6397], ["O", 0.0089, 0.8245, 0.1269], ["O", 0.7491, 0.3085, 0.9331], ["Mg", 0.3395, 0.8265, 0.8926], ["Hf", 0.3021, 0.6347, 0.6082], ["Hf", 0.8719, 0.6911, 0.8029], ["Hf", 0.2118, 0.9064, 0.3909], ["O", 0.3818, 0.5021, 0.2818], ["O", 0.9234, 0.0542, 0.6785], ["O", 0.0884, 0.0393, 0.0256], ["O", 0.979, 0.8494, 0.8675], ["O", 0.6229, 0.3245, 0.5079], ["O", 0.7907, 0.7533, 0.9607], ["O", 0.142, 0.7517, 0.6568], ["O", 0.8362, 0.3242, 0.6576], ["O", 0.7047, 0.8329, 0.4562], ["O", 0.6177, 0.56, 0.3738], ["Hf", 0.0036, 0.6889, 0.5335], ["Hf", 0.9789, 0.6863, 0.2409], ["O", 0.692, 0.1042, 0.7309], ["O", 0.3801, 0.46, 0.5667], ["Hf", 0.304, 0.6484, 0.1767], ["O", 0.1446, 0.5975, 0.2689], ["O", 0.2147, 0.9772, 0.8084], ["O", 0.3446, 0.047, 0.4321], ["O", 0.6785, 0.854, 0.7479], ["O", 0.8302, 0.0739, 0.9454], ["O", 0.5175, 0.9237, 0.3256], ["O", 0.9504, 0.4999, 0.1746], ["O", 0.4982, 0.7254, 0.1999], ["O", 0.7419, 0.0814, 0.4526], ["O", 0.1578, 0.3091, 0.2888], ["O", 0.4715, 0.3262, 0.0561], ["O", 0.5368, 0.5999, 0.9532], ["O", 0.7367, 0.5176, 0.0536], ["O", 0.7071, 0.8854, 0.1355], ["O", 0.8757, 0.0526, 0.188], ["O", 0.8992, 0.8142, 0.6376], ["Hf", 0.7481, 0.9569, 0.6013], ["Hf", 0.0572, 0.4378, 0.3776], ["O", 0.0782, 0.3185, 0.534], ["O", 0.9885, 0.5685, 0.9012], ["O", 0.5366, 0.0171, 0.5747], ["O", 0.2429, 0.1907, 0.1111], ["Hf", 0.6537, 0.6985, 0.0786], ["O", 0.7078, 0.5908, 0.7647], ["Hf", 0.3279, 0.3487, 0.1708], ["Hf", 0.5508, 0.7067, 0.7778], ["Mg", 0.7955, 0.2532, 0.4901], ["Hf", 0.2604, 0.1129, 0.9386], ["O", 0.5925, 0.083, 0.0048], ["O", 0.34, 0.765, 0.4648], ["O", 0.2643, 0.4907, 0.0651], ["O", 0.9162, 0.5863, 0.4005], ["Hf", 0.5702, 0.0045, 0.8352], ["O", 0.1731, 0.9857, 0.5705], ["O", 0.358, 0.6627, 0.7876], ["Mg", 0.6786, 0.4261, 0.6671], ["Hf", 0.8496, 0.1887, 0.7955], ["O", 0.6191, 0.0967, 0.232]]}, "structure_after_r2scan": {"lattice_angstrom": [[10.296, -0.035, -0.04], [-0.035, 10.72, 0.023], [-0.04, 0.023, 10.828]], "sites_fractional": [["O", 0.5421, 0.3978, 0.771], ["O", 0.9456, 0.5519, 0.6812], ["O", 0.1308, 0.0545, 0.3071], ["O", 0.3376, 0.9928, 0.0286], ["Hf", 0.9062, 0.4323, 0.0059], ["Mg", 0.1771, 0.8951, 0.0909], ["O", 0.8827, 0.3479, 0.3687], ["Hf", 0.05, 0.1562, 0.171], ["Hf", 0.0584, 0.3904, 0.6933], ["O", 0.4446, 0.9027, 0.7629], ["O", 0.5319, 0.8411, 0.9747], ["Hf", 0.8848, 0.9203, 0.0262], ["O", 0.3665, 0.2088, 0.5724], ["O", 0.9764, 0.3262, 0.8545], ["O", 0.7755, 0.6719, 0.2337], ["Hf", 0.3668, 0.3279, 0.7108], ["O", 0.0375, 0.8004, 0.4003], ["O", 0.4174, 0.1404, 0.8039], ["Hf", 0.4838, 0.4042, 0.4111], ["Mg", 0.2299, 0.1882, 0.4206], ["O", 0.1978, 0.2468, 0.7758], ["O", 0.4041, 0.2508, 0.3215], ["Hf", 0.5832, 0.4258, 0.9513], ["O", 0.2888, 0.8455, 0.229], ["Hf", 0.0589, 0.9207, 0.7065], ["Hf", 0.7698, 0.4761, 0.2761], ["Mg", 0.2122, 0.5885, 0.9081], ["O", 0.5165, 0.6803, 0.6074], ["Hf", 0.7269, 0.1821, 0.1095], ["O", 0.9144, 0.2736, 0.1039], ["O", 0.6673, 0.3389, 0.1987], ["O", 0.2291, 0.4786, 0.7442], ["O", 0.2421, 0.7378, 0.0175], ["Hf", 0.5358, 0.1076, 0.4122], ["Hf", 0.5067, 0.9485, 0.1401], ["Hf", 0.5497, 0.7397, 0.4171], ["Mg", 0.7478, 0.9552, 0.3068], ["O", 0.1444, 0.55, 0.5178], ["Hf", 0.3598, 0.0266, 0.6385], ["O", 0.0056, 0.8299, 0.1424], ["O", 0.7398, 0.3094, 0.9347], ["Mg", 0.3325, 0.8422, 0.8974], ["Hf", 0.3086, 0.6335, 0.6143], ["Hf", 0.8887, 0.6911, 0.8177], ["Hf", 0.2153, 0.8995, 0.3903], ["O", 0.3841, 0.492, 0.2734], ["O", 0.918, 0.0533, 0.687], ["O", 0.0709, 0.0394, 0.0225], ["O", 0.9878, 0.8536, 0.8712], ["O", 0.6145, 0.2808, 0.4735], ["O", 0.7987, 0.7529, 0.97], ["O", 0.1458, 0.7496, 0.6549], ["O", 0.8378, 0.3196, 0.6525], ["O", 0.7176, 0.8167, 0.4719], ["O", 0.6211, 0.5425, 0.395], ["Hf", 0.9986, 0.6758, 0.5436], ["Hf", 0.9751, 0.6878, 0.2507], ["O", 0.6762, 0.1188, 0.727], ["O", 0.3915, 0.4576, 0.5614], ["Hf", 0.3085, 0.6509, 0.1777], ["O", 0.1494, 0.6041, 0.2753], ["O", 0.2136, 0.9766, 0.8059], ["O", 0.3522, 0.032, 0.4311], ["O", 0.6854, 0.8677, 0.7685], ["O", 0.7977, 0.0666, 0.9392], ["O", 0.5415, 0.9112, 0.3312], ["O", 0.9512, 0.5008, 0.1817], ["O", 0.5035, 0.7086, 0.2117], ["O", 0.7541, 0.0682, 0.4544], ["O", 0.1519, 0.307, 0.2766], ["O", 0.4497, 0.3228, 0.0241], ["O", 0.5325, 0.6066, 0.9543], ["O", 0.7353, 0.5177, 0.0546], ["O", 0.7038, 0.8867, 0.1365], ["O", 0.8681, 0.0584, 0.1851], ["O", 0.8997, 0.8049, 0.6482], ["Hf", 0.7428, 0.9506, 0.6051], ["Hf", 0.0614, 0.4347, 0.3789], ["O", 0.0971, 0.3116, 0.5265], ["O", 0.0042, 0.5757, 0.9202], ["O", 0.5434, 0.9947, 0.5698], ["O", 0.1984, 0.2343, 0.0618], ["Hf", 0.653, 0.7014, 0.0828], ["O", 0.7148, 0.6034, 0.7777], ["Hf", 0.3201, 0.3498, 0.1576], ["Hf", 0.5518, 0.7206, 0.7885], ["Mg", 0.8024, 0.2411, 0.4909], ["Hf", 0.2456, 0.1249, 0.9189], ["O", 0.5715, 0.0901, 0.0216], ["O", 0.3432, 0.7544, 0.4609], ["O", 0.2643, 0.501, 0.0628], ["O", 0.9148, 0.5761, 0.4067], ["Hf", 0.5792, 0.0172, 0.8522], ["O", 0.176, 0.9838, 0.5683], ["O", 0.3529, 0.6808, 0.793], ["Mg", 0.7068, 0.4528, 0.6761], ["Hf", 0.8395, 0.1915, 0.7975], ["O", 0.6111, 0.0979, 0.2398]]}, "run_times": ["r²SCAN and HSE06 on the channel in our DFT code, 2 runs (3 to 12 atoms): 10 to 58 s each on 16 vCPUs (AMD EPYC).", "melt, quench and vibrations of the glass with PET-MAD, 6 runs (98 atoms): 1,162 to 2,651 s each on 4 vCPUs (AMD EPYC, Intel Xeon).", "r²SCAN relaxation of the glass in our DFT code, 6 runs (98 atoms): 187 to 298 s each on 16 vCPUs (AMD EPYC).", "levels of the glass in our DFT code, once with HSE06 and twice with dielectric-dependent PBE0, 6 runs (98 atoms): 358 to 426 s each on 16 vCPUs (AMD EPYC).", "melt and quench of the film with PET-MAD, 16 runs (138 atoms): 1,072 to 2,748 s each on 4 vCPUs (AMD EPYC, Intel Xeon).", "relaxation of the sheet on the film with PET-MAD and D3, 16 runs (174 atoms): 331 to 861 s each on 4 vCPUs (AMD EPYC, Intel Xeon).", "r²SCAN+rVV10 relaxation of the stack in our DFT code, 16 runs (174 atoms): 94 to 286 s each on 16 vCPUs (AMD EPYC, Intel Xeon)."]}